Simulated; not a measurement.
{"formula": "Ca3Ta3NbN8", "space_group": "R-3m", "property": "band gap", "method": {"name": "HSE06, without phonons or spin–orbit coupling, but for the values that name the coupling", "program": "dft", "known_error": "In our tests HSE06 closed several narrow gaps, of up to 0.3 eV, and an optical one of 0.75 eV. A zero can also be false where the real crystal has a lower symmetry."}, "notes": ["The calculation keeps the crystal's symmetry, so it could miss a gap that needs orbitals or charges to order, or atoms to pair."], "values": {"band_gap_eV": 0.0, "band_gap_with_spin_orbit_eV": 0.0}, "structure": {"cell": {"a": 6.248, "c": 16.822}, "sites": [["Ca", "9d", 0.5, 0, 0.5], ["Ta", "9e", 0.5, 0, 0], ["Nb", "3a", 0, 0, 0], ["N", "6c", 0, 0, 0.2618], ["N", "18h", 0.1673, 0.8327, 0.5998]], "relaxed_in": "r²SCAN", "starting_structure": "a calculated one from the Alexandria database"}, "ground_state": {"method": "r²SCAN", "program": "dft", "energy_above_hull_meV_per_atom": 53, "band_gap_eV": 0.0, "band_gap_with_spin_orbit_eV": 0.0, "magnetic_order": "none"}, "notes_on_the_results": {"notes": ["When HSE06 is made self-consistent with spin–orbit coupling, there is still no gap."]}, "run_times": {"this_property": ["HSE06 single point with band energies (15 atoms, 108 k-points, bands at 4 k-points): 41 s on 16 vCPUs (AMD EPYC).", "HSE06 single point (15 atoms, 108 k-points): 23 s on 16 vCPUs (AMD EPYC).", "r²SCAN+SOC single point with band energies (15 atoms, 162 k-points, with a search for the band edges over many further k-points): 32 s on 16 vCPUs (AMD EPYC).", "HSE06+SOC single point with band energies (15 atoms, 108 k-points, bands at 3 k-points): 3.1 min on 32 vCPUs (AMD EPYC).", "Together these used 2.1 vCPU-hours."]}}